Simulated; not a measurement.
{"formula": "SrZr(PO4)2", "space_group": "P-1", "property": "surface energy and band edges", "of": {"face": "(0 1 0)", "termination": "Sr, with O at 0.49 Å beneath it as cut"}, "method": {"name": "r²SCAN on a slab, with HSE06 for the band edges that are marked so", "program": "dft", "known_error": "In our tests on ten faces, ionisation energies were on average 0.4 eV off in HSE06 and 0.8 in r²SCAN, and up to 1.1 and 1.7 too low (MgO), and seven faces' affinities 0.3 and 0.4 eV off on average, and up to 0.9 and 1.2; the surface energy is untested."}, "notes": ["The cut breaks 19.8 Sr–O (2.65 to 2.85 Å) bonds per nm², for the two new faces together.", "The slab is bare and stoichiometric. A learned potential (PET-OMat) chose its cut and starting positions, from which r²SCAN relaxed it, with its middle held. A reconstruction may have been missed.", "The remaining notes are on the crystal's structure and ground state.", "The gap in r²SCAN is typically 20 to 30% too narrow, by our tests."], "caution": "Some of these results are doubtful; see the notes after them.", "structure": {"cell": {"a": 5.143, "b": 7.753, "c": 7.911, "alpha": 92.6, "beta": 95.97, "gamma": 90.35}, "sites": [["Sr", "2i", 0.1988, 0.0241, 0.2705], ["Zr", "2i", 0.1614, 0.5268, 0.2224], ["P", "2i", 0.2847, 0.2492, 0.872], ["P", "2i", 0.2995, 0.7098, 0.6251], ["O", "2i", 0.0617, 0.6858, 0.7281], ["O", "2i", 0.0878, 0.2574, 0.7091], ["O", "2i", 0.192, 0.4175, 0.9663], ["O", "2i", 0.2387, 0.0872, 0.961], ["O", "2i", 0.2697, 0.5803, 0.4732], ["O", "2i", 0.3105, 0.8971, 0.5778], ["O", "2i", 0.4301, 0.7266, 0.1679], ["O", "2i", 0.4518, 0.3335, 0.2594]], "relaxed_in": "r²SCAN", "starting_structure": "a calculated one from the Materials Project", "slab": {"atoms": 72, "thickness_A": 23.2, "surface_cell": {"a": 5.14, "b": 7.91, "gamma": 84.0}}}, "values": {"surface_energy_J_per_m2": 0.67, "ionisation_energy_eV": 5.4, "electron_affinity_eV": 0.54, "ionisation_energy_hse06_eV": 6.24, "electron_affinity_hse06_eV": 0.14, "tensile_surface_stress_averaged_over_directions_N_per_m": -0.4, "outer_atoms_move_out_from_slab_middle_A": {"Sr": -0.31}}, "ground_state": {"method": "r²SCAN", "program": "dft", "energy_above_hull_meV_per_atom": 5, "magnetic_order": "none"}, "notes_on_the_results": {"notes": ["The surface stress isn't converged with thickness: a thinner slab gives -0.6 N/m."]}, "run_times": {"this_property": ["The learned potential PET-OMat, first guess at the structure, which DFT may not use (24 atoms): 12 s on 4 vCPUs (Intel Xeon).", "The learned potential PET-OMat, screening and relaxations of candidate slabs, 3 runs (at most 128 atoms): from 2.4 min (1 face) to 23 min (18 faces) on 16 vCPUs (AMD EPYC), summing to 29 min.", "r²SCAN relaxation in a fixed cell, 8 runs (cell with vacuum): from 30 s (48 atoms, 12 k-points, 6 steps) to 73 s (72 atoms, 12 k-points, 8 steps) on 16 vCPUs (AMD EPYC), summing to 6.4 min.", "r²SCAN single point, 15 runs: from 8 s (24 atoms, 48 k-points) to 39 s (72 atoms, 12 k-points, cell with vacuum) on 16 vCPUs (AMD EPYC), summing to 4.8 min.", "r²SCAN single point with band energies, 4 runs (72 atoms, cell with vacuum): from 58 s to 79 s (both of those: 8 k-points, bands at 22 k-points) on 16 vCPUs (AMD EPYC), summing to 4.4 min.", "r²SCAN single point with band energies, 2 runs (24 atoms, bands at 1 k-point): 10 s (16 k-points) and 12 s (24 k-points) on 4 vCPUs (AMD EPYC).", "HSE06 single point with band energies (24 atoms, 16 k-points, bands at 2 k-points): 23 s on 16 vCPUs (Intel Xeon).", "HSE06 single point, 4 runs (48 atoms, 6 k-points, cell with vacuum): 12 to 15 min each on 16 vCPUs (AMD EPYC), summing to 53 min.", "Together these used 26 vCPU-hours.", "These runs were for 4 cuts of its faces together."]}}